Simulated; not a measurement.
{"formula": "Eu2YTaO6", "space_group": "P2_1/c", "property": "relaxed structure and formation energy", "method": {"name": "r²SCAN", "program": "dft", "known_error": "On oxides and halides in our tests, it missed measured formation enthalpies by 0.07 eV per atom and volumes by 1% on average. Its competing phases and elements may have used any of our builds. Put on one zero, their energies agreed within 0.13 meV per atom in nine of ten, but about one magnetic run in fifty ended in another state."}, "notes": ["A learned potential took the relaxation's first steps, and DFT finished it. No distortion of lower symmetry was looked for, except any that an order of spins or orbitals brings, so the crystal may be unstable against one.", "The values with spin–orbit coupling rest on a further run, with no atom moved and the spins started along c. All the others leave it out.", "The hull is built from a list of measured and predicted phases of these elements, in the same method. Most of those were relaxed by a learned potential and then loosely by DFT, which in a few left the potential's cell as it was.", "In our tests the cohesive energies of 22 transition metals missed by 0.4 eV per atom on average, and a compound carries its elements' errors in proportion.", "A label such as O1 counts that element's sites, in the structure's order.", "r²SCAN can make the volume of a compound of divalent Eu 5% too small.", "With spin–orbit coupling a gap in r²SCAN is usually too narrow, so it needn't be nearer the real one than the gap without.", "r²SCAN can choose the wrong magnetic order, or give one to a crystal that really has none."], "caution": "Some of these results are doubtful; see the notes after them.", "structure": {"cell": {"a": 5.759, "b": 5.888, "c": 10.001, "beta": 124.89}, "sites": [["Eu", "4e", 0.2625, 0.0464, 0.7497], ["Y", "2a", 0, 0, 0], ["Ta", "2d", 0.5, 0, 0.5], ["O", "4e", 0.1729, 0.029, 0.2658], ["O", "4e", 0.2702, 0.6947, 0.0472], ["O", "4e", 0.3613, 0.2235, 0.0522]], "relaxed_in": "r²SCAN", "before_relaxation": {"source": "a guess, made by putting other elements into another crystal's structure, and relaxing or resizing it with learned potentials", "space_group": "P2_1/c", "cell": {"a": 5.762, "b": 5.881, "c": 10.012, "beta": 124.96}, "sites": [["Eu", "4e", 0.2626, 0.0452, 0.7495], ["Y", "2a", 0, 0, 0], ["Ta", "2d", 0.5, 0, 0.5], ["O", "4e", 0.171, 0.029, 0.2656], ["O", "4e", 0.2721, 0.6965, 0.0485], ["O", "4e", 0.3608, 0.2239, 0.0533]]}}, "values": {"formation_energy_eV_per_atom": -3.443, "energy_above_hull_meV_per_atom": 0, "cohesive_energy_eV_per_atom": 6.79, "band_gap_eV": 0.59, "gap_is_direct": false, "least_direct_gap_eV": 0.62, "density_g_per_cm3": 8.0, "volume_Å3_per_atom": 13.91, "magnetic_order": "antiferromagnetic", "kind_of_order_is_decided_in_this_method": true, "net_moment_μB_per_formula_unit": 0.0, "formation_energy_with_spin_orbit_eV_per_atom": -3.441, "band_gap_with_spin_orbit_eV": 0.32, "dimensions_of_bonding": 3, "is_polar": false, "nearest_neighbours_Å": {"Ta–O": 2.0, "Y–O": 2.24, "Eu–O": 2.46}, "neighbours": {"Eu": "8 O at 2.46 to 2.93 Å [2 more O at 3.37 to 3.44 Å]", "Y": "6 O (2 at 2.24, 2 at 2.25 and 2 at 2.26 Å) [YO₆ octahedron]", "Ta": "6 O (4 at 2.00 and 2 at 2.01 Å) [TaO₆ octahedron]", "O1": "1 Ta at 2.00 Å, 1 Y at 2.25 Å and 2 Eu at 2.46 and 2.58 Å", "O2": "1 Ta at 2.00 Å, 1 Y at 2.24 Å and 3 Eu (1 at 2.49, 1 at 2.73 and 1 at 2.93 Å)", "O3": "1 Ta at 2.01 Å, 1 Y at 2.26 Å and 3 Eu (1 at 2.50, 1 at 2.71 and 1 at 2.93 Å)"}, "shortest_distances_of_other_pairs_Å": {"Eu–Y": 3.37, "Eu–Ta": 3.37}, "lowest_mixture_of_other_formulas": [{"formula": "Eu3TaO6", "space_group": "R-3", "share_of_atoms": 0.5, "formation_energy_eV_per_atom": -3.33, "structure_is_by_analogy": true}, {"formula": "Y2O3", "space_group": "Ia-3", "share_of_atoms": 0.25, "formation_energy_eV_per_atom": -3.871, "structure_is_from": "the Materials Project"}, {"formula": "Eu5Ta4O15", "space_group": "P-3c1", "share_of_atoms": 0.24, "formation_energy_eV_per_atom": -3.304, "structure_is_by_analogy": true}, {"formula": "Ta", "space_group": "P-42_1m", "share_of_atoms": 0.01, "formation_energy_eV_per_atom": -0.01, "lies_below_the_elements_reference": true, "structure_is_from": "the Materials Project"}], "energy_above_that_mixture_meV_per_atom": -17}, "notes_on_the_results": {"notes": ["Through its 8 O, Eu shares faces with 1 Y and 1 Ta, edges with 4 Eu, 2 Y and 2 Ta, and corners with 6 Eu, 1 Y and 1 Ta. Through its 6 O, Y shares faces with 2 Eu, edges with 4 Eu, and corners with 2 Eu and 6 Ta. Through its 6 O, Ta shares faces with 2 Eu, edges with 4 Eu, and corners with 2 Eu and 6 Y.", "The formation energy is relative to distorted bcc Eu (antiferromagnetic in r²SCAN), hcp Y (ferromagnetic in r²SCAN, unlike the real metal; the moments lower that metal by about 40 meV per Y atom), bcc Ta and O₂ molecules.", "Learned potentials relaxed some other structures of this formula and put them higher, and DFT didn't calculate them, so one may still be lower. The nearest are in space groups I4/m and Fm-3m, and are estimated to lie about 30 and 100 meV per atom higher.", "The relaxed crystal is itself among the listed phases, one built by analogy with a form of Eu₂HoTaO₆.", "Going by its formulas, the lowest mixture of competing phases holds more trivalent Eu than the crystal does. r²SCAN binds that ion too weakly, and so puts the crystal too low against that mixture.", "The band gap is indirect, from the zone-boundary point k = (0, 0.5, 0.5) to Γ. The least direct gap lies at Γ. r²SCAN puts europium's filled 4f states too high, so the real gap may be much wider than r²SCAN's. Here k is in the reciprocal axes of the conventional cell."]}, "run_times": {"relaxation_and_ground_state": ["The learned potential PET-OMat, first guess at the structure, which DFT may not use (20 atoms): 8 s on 4 vCPUs (AMD EPYC).", "r²SCAN single point (20 atoms, 36 k-points, spin-polarised): 48 s on 4 vCPUs (Intel Xeon).", "r²SCAN single point, 19 runs (spin-polarised): from 8 s (20 atoms, 48 k-points, light settings) to 73 s (40 atoms, 32 k-points, light settings) on 16 vCPUs, summing to 6.9 min.", "r²SCAN relaxation (20 atoms, 72 k-points, spin-polarised, 5 steps): 18 s on 16 vCPUs (AMD EPYC).", "r²SCAN single point with band energies, 3 runs (20 atoms, spin-polarised): from 12 s (48 k-points, bands at 14 k-points) to 57 s (150 k-points, bands at 161 k-points) on 16 vCPUs (AMD EPYC), summing to 96 s.", "r²SCAN+SOC single point with band energies, 2 runs (20 atoms, 48 k-points): 31 s (with a search for the band edges over many further k-points) and 33 s (bands at 14 k-points) on 16 vCPUs (AMD EPYC).", "Together these used 2.7 vCPU-hours."]}}